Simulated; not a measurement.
{"material": "amorphous B₄₃Al₂₇Si₂₃P₇ oxide", "family": "silicate glasses and oxynitrides", "design": {"base": "B", "second": "Al", "second_percent": 27, "third": "Si", "third_percent": 23, "fourth": "P", "fourth_percent": 7, "nitrogen": 0}, "nominal_atomic_percent": {"Al": 10.06, "B": 16.01, "O": 62.76, "P": 2.61, "Si": 8.57}, "method": "One cell of this glass, which learned potentials quenched from the melt and DFT then relaxed. One cell's values scatter about the glass's. Springs kept the hot anions from pairing. So fast a quench leaves more disorder than a real glass has, and the composition may really crystallise or unmix. VASP then calculated the cells in r²SCAN+rVV10 at one k-point, without spin. A cell counts as relaxed if no force is over 0.15 eV/Å. A learned potential proposes how the ions follow a strain or a field, and directions in which it slides are pinned. That can leave one cell's modulus a fifth too high. The moduli are Voigt's averages, an upper bound. Neighbours are counted within 1.32 times the cation's usual distance to its three nearest anions, and their means are over the cations. The mean bond length averages each kind of bond's median. The formation energy is from the elements' crystals and molecules, whose runs had their own cutoff and k-meshes, with no correction. The electrons' responses are plain r²SCAN's. The spectrum is of independent electrons on a finer mesh, with the empty bands raised by HSE06's shift. Tauc's line is fitted where α is 30,000 to 200,000 per cm, and no gap is given where it ends well below the cells' lowest transitions. The index is at 633 nm, from ε∞ in a finite field, with that spectrum's dispersion.", "check_against_measurements": {"summary": "Against measurements on dense films and bulk glasses of oxides and oxynitrides, this method's mean error, and its root-mean-square error in a change, were: density 1% low and 5% (45 cases); Young's modulus 18% low and 21% (29 cases); index 1% high and 3% (34 cases); dielectric constant κ 3% low and 37% (76 cases); Tauc gap 13% low and 23% (31 cases, and 1 with no value). Over amorphous materials of all sorts, they were 1% high and 2% for 50 bond lengths, and 1% high and 13% for 53 coordination numbers. No formation energy or thermal conductivity was compared.", "properties": {"density": {"bar": "met", "least_change_taken_as_resolved": "12%"}, "Young's modulus": {"bar": "missed, with an error in a change of 21% (23% among films), against a bar of 11% and 64% for predicting no change", "least_change_taken_as_resolved": "26%"}, "refractive index": {"bar": "missed, with an error in a change of 4.1% among films, against a bar of 3.5% and 19% for predicting no change", "least_change_taken_as_resolved": "7%"}, "dielectric constant κ": {"bar": "missed, with an error in a change of 37% (45% among films), against a bar of 15% and 90% for predicting no change", "least_change_taken_as_resolved": "57%"}, "Tauc gap": {"bar": "missed, with an error in a change of 23%, against a bar of 9% and 39% for predicting no change", "least_change_taken_as_resolved": "26%"}, "mean bond length": {"bar": "missed, with an error in a change of 2.7% among films, against a bar of 2% and 22% for predicting no change", "least_change_taken_as_resolved": "4%"}, "mean coordination number": {"bar": "missed, with an error in a change of 13% (15% among films), against a bar of 10% and 69% for predicting no change", "least_change_taken_as_resolved": "17%"}}}, "atoms_in_the_cell": {"Al": 10, "B": 17, "O": 64, "P": 3, "Si": 8}, "density_g_per_cm3": 2.008, "mean_coordination": 3.579, "mean_bond_length_angstrom": 1.553, "formation_energy_ev_per_atom": -2.77, "static_dielectric_constant": 3.936, "refractive_index": 1.454, "tauc_gap_ev": 7.544, "electronic_dielectric_constant": 2.092, "hse06_gap_between_levels_at_gamma_ev": 6.692, "failures": ["It gave no elastic constants. They came out unstable, which this method's noise can cause."], "structure_from_the_learned_potential": {"cubic_cell_side_angstrom": 11.401, "positions_angstrom": {"Al": [[7.648, 0.554, 10.995], [1.78, 10.909, 11.169], [10.839, 6.659, 2.014], [1.338, 0.114, 2.886], [2.965, 3.54, 10.755], [4.157, 3.214, 7.915], [9.073, 5.808, 6.647], [6.362, 9.176, 0.448], [0.404, 9.591, 7.67], [0.198, 6.66, 7.446]], "B": [[3.841, 0.349, 4.211], [7.564, 2.003, 4.39], [4.794, 8.823, 7.66], [8.263, 10.226, 5.68], [7.699, 4.548, 11.355], [6.196, 0.001, 4.787], [1.926, 8.104, 0.017], [1.094, 5.748, 11.361], [3.745, 8.697, 1.518], [1.849, 4.816, 9.115], [3.159, 9.471, 3.824], [10.867, 7.141, 4.679], [10.371, 8.43, 0.058], [3.064, 10.244, 8.696], [3.182, 1.165, 9.52], [5.516, 5.64, 3.247], [8.237, 3.066, 6.608]], "O": [[10.075, 9.654, 10.855], [2.031, 10.104, 7.901], [7.405, 8.151, 1.317], [0.237, 0.237, 10.754], [0.051, 6.58, 3.66], [6.716, 6.212, 3.014], [9.227, 0.478, 10.207], [8.044, 2.763, 3.374], [10.014, 7.295, 10.707], [4.689, 5.327, 2.185], [3.019, 4.107, 8.977], [6.84, 10.469, 10.922], [1.672, 9.213, 10.723], [3.978, 9.154, 2.812], [4.043, 8.04, 6.848], [8.189, 3.627, 0.82], [2.651, 8.627, 4.713], [10.373, 8.468, 4.572], [5.097, 5.323, 4.505], [6.88, 1.841, 9.996], [4.497, 4.123, 11.256], [4.695, 8.837, 0.588], [0.006, 10.195, 6.05], [6.971, 10.564, 5.509], [2.712, 4.003, 4.102], [1.589, 6.894, 10.834], [7.841, 2.093, 5.735], [3.216, 3.115, 1.742], [0.381, 5.543, 1.037], [10.597, 6.47, 5.9], [5.889, 2.998, 1.888], [1.32, 1.82, 3.208], [9.159, 6.295, 2.174], [7.289, 5.764, 0.356], [4.866, 11.093, 4.811], [1.482, 4.612, 10.527], [7.771, 6.911, 6.549], [5.787, 3.525, 8.479], [8.283, 8.066, 8.878], [2.041, 11.112, 1.415], [2.984, 11.192, 9.78], [3.817, 1.639, 3.887], [10.906, 8.272, 1.254], [8.772, 4.204, 6.212], [1.163, 5.444, 8.207], [11.394, 10.589, 3.571], [7.693, 1.123, 1.236], [9.252, 10.647, 4.795], [8.57, 9.396, 6.693], [1.336, 7.83, 6.759], [6.136, 8.753, 7.618], [7.634, 4.252, 9.971], [2.688, 1.867, 10.565], [3.735, 1.583, 8.378], [2.758, 10.872, 3.958], [10.753, 10.681, 8.637], [4.281, 9.673, 8.591], [10.984, 8.124, 8.366], [6.652, 1.032, 4.05], [9.873, 6.006, 8.262], [2.85, 6.099, 5.595], [2.557, 8.081, 1.247], [4.013, 3.794, 6.337], [8.091, 2.76, 7.99]], "P": [[10.679, 9.973, 4.754], [10.435, 10.981, 10.092], [7.075, 3.059, 9.129]], "Si": [[2.74, 7.645, 5.997], [7.468, 2.572, 1.835], [2.673, 2.655, 3.234], [3.683, 4.787, 5.141], [7.621, 8.253, 7.399], [9.714, 7.398, 9.135], [4.648, 3.905, 1.429], [7.674, 6.62, 1.737]]}}, "structure_relaxed_by_dft": {"cubic_cell_side_angstrom": 11.408, "positions_angstrom": {"Al": [[7.647, 0.548, 10.975], [1.775, 10.914, 11.175], [10.853, 6.657, 2.022], [1.331, 0.118, 2.881], [2.975, 3.546, 10.776], [4.166, 3.221, 7.921], [9.084, 5.809, 6.664], [6.362, 9.176, 0.419], [0.416, 9.578, 7.681], [0.191, 6.66, 7.463]], "B": [[3.837, 0.354, 4.199], [7.576, 1.993, 4.381], [4.792, 8.821, 7.683], [8.263, 10.207, 5.671], [7.708, 4.548, 11.356], [6.198, 11.391, 4.775], [1.912, 8.114, 0.001], [1.09, 5.752, 11.375], [3.738, 8.698, 1.514], [1.86, 4.82, 9.12], [3.153, 9.482, 3.835], [10.884, 7.143, 4.691], [10.379, 8.433, 0.073], [3.065, 10.256, 8.704], [3.183, 1.173, 9.536], [5.52, 5.66, 3.249], [8.245, 3.068, 6.604]], "O": [[10.082, 9.662, 10.881], [2.039, 10.11, 7.9], [7.406, 8.161, 1.289], [0.229, 0.231, 10.772], [0.056, 6.579, 3.667], [6.719, 6.239, 3.008], [9.232, 0.461, 10.21], [8.066, 2.739, 3.357], [10.008, 7.303, 10.727], [4.699, 5.333, 2.184], [3.029, 4.108, 8.985], [6.838, 10.469, 10.905], [1.663, 9.227, 10.713], [3.952, 9.146, 2.814], [4.027, 8.026, 6.894], [8.205, 3.62, 0.803], [2.668, 8.66, 4.756], [10.412, 8.481, 4.585], [5.086, 5.355, 4.508], [6.894, 1.848, 9.993], [4.512, 4.134, 11.254], [4.703, 8.846, 0.597], [11.402, 10.21, 6.074], [6.972, 10.535, 5.477], [2.722, 4.007, 4.104], [1.555, 6.905, 10.833], [7.837, 2.097, 5.732], [3.229, 3.128, 1.733], [0.393, 5.539, 1.053], [10.6, 6.48, 5.914], [5.91, 3.012, 1.883], [1.32, 1.828, 3.187], [9.169, 6.317, 2.16], [7.29, 5.761, 0.358], [4.86, 11.1, 4.803], [1.505, 4.625, 10.54], [7.77, 6.897, 6.58], [5.796, 3.527, 8.479], [8.283, 8.075, 8.895], [2.041, 11.104, 1.416], [2.965, 11.206, 9.787], [3.819, 1.646, 3.871], [10.935, 8.269, 1.263], [8.791, 4.207, 6.22], [1.167, 5.456, 8.222], [0.008, 10.602, 3.602], [7.693, 1.113, 1.212], [9.266, 10.639, 4.8], [8.571, 9.383, 6.691], [1.312, 7.847, 6.765], [6.135, 8.751, 7.614], [7.631, 4.255, 9.969], [2.695, 1.876, 10.587], [3.748, 1.592, 8.397], [2.749, 10.89, 3.949], [10.775, 10.663, 8.662], [4.293, 9.694, 8.607], [10.989, 8.124, 8.39], [6.662, 1.02, 4.047], [9.881, 6.011, 8.276], [2.832, 6.112, 5.601], [2.552, 8.08, 1.226], [4.011, 3.814, 6.348], [8.091, 2.772, 7.992]], "P": [[10.694, 9.982, 4.774], [10.442, 10.975, 10.106], [7.08, 3.064, 9.127]], "Si": [[2.732, 7.656, 6.023], [7.484, 2.563, 1.818], [2.675, 2.666, 3.222], [3.679, 4.806, 5.15], [7.619, 8.252, 7.412], [9.715, 7.403, 9.154], [4.667, 3.917, 1.423], [7.68, 6.634, 1.728]]}}, "run_times": ["melt and quench on the learned potential PET-MAD-S 1.6 (with VASP's single points, to correct its pressure), 6 runs (97 to 102 atoms): 4,190 to 7,507 s each on 4 vCPUs (AMD EPYC).", "r²SCAN+rVV10 relaxation in VASP, 6 runs (97 to 102 atoms): 303 to 763 s each on 16 vCPUs (AMD EPYC, Intel Xeon).", "r²SCAN response to a field in VASP, 4 runs (97 to 102 atoms): 1,028 to 1,843 s each on 16 vCPUs (AMD EPYC, Intel Xeon).", "r²SCAN response to a field in VASP (again, by damped steps, as the Born charges had missed their sum rule), 4 runs (97 to 102 atoms): 1,520 to 2,591 s each on 16 vCPUs (AMD EPYC).", "r²SCAN+rVV10 force constants in VASP, 4 runs (97 to 102 atoms): 680 to 844 s each on 16 vCPUs (AMD EPYC).", "r²SCAN+rVV10 elastic constants in VASP, 4 runs (97 to 99 atoms): 855 to 1,152 s each on 16 vCPUs (AMD EPYC).", "HSE06 levels in VASP, 4 runs (97 to 102 atoms): 69 to 139 s each on 16 vCPUs (AMD EPYC, Intel Xeon).", "r²SCAN optical spectrum in VASP, 4 runs (97 to 102 atoms): 273 to 732 s each on 16 vCPUs (AMD EPYC, Intel Xeon).", "r²SCAN+rVV10 elastic constants in VASP, with no result, 2 runs: 1,095 to 1,283 s each on 16 vCPUs (AMD EPYC)."]}